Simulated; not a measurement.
{"formula": "Mg4NiBi2", "space_group": "I4/mcm", "property": "Bader charges", "method": {"name": "r²SCAN, with Bader's analysis of the density", "program": "our DFT code", "known_error": "In our tests on over 100 crystals, our DFT code's and VASP's mean charges of an element differed by 0.01 e in the median, and by about 0.3 e at most, in perchlorates, where our DFT code's match a calculation with all the electrons."}, "notes": ["A Bader charge is not an oxidation state: in a salt it's usually smaller, and in an alloy it also counts how the atoms share the space.", "Our own script averages the atoms' charges, and gives any maximum of the density on a bond between two like atoms of a non-metal or metalloid to those atoms.", "Electrons between the atoms, as in an electride, count as an atom's unless the density has a maximum there.", "The values leave out spin–orbit coupling."], "structure": {"cell": {"a": 11.068, "c": 5.075}, "sites": [["Mg", "16k", 0.0846, 0.1928, 0], ["Ni", "4a", 0, 0, 0.25], ["Bi", "8h", 0.1317, 0.6317, 0]], "relaxed_in": "r²SCAN", "starting_structure": "a calculated one from the Alexandria database"}, "values": {"mean_charges_e": {"Mg": 1.5, "Ni": -2.62, "Bi": -1.68}, "mean_basin_volumes_Å3": {"Mg": 7.3, "Ni": 31.5, "Bi": 47.4}}, "ground_state": {"method": "r²SCAN", "program": "our DFT code", "energy_above_hull_meV_per_atom": 127, "magnetic_order": "none"}, "run_times": {"this_property": ["Our DFT code, r²SCAN single point with Bader charges (14 atoms, 320 k-points): 66 s on 4 vCPUs (Intel Xeon)."]}}